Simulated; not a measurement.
{"formula": "Mg2Pd9Au", "space_group": "P4/mmm", "property": "optical response and colour of a metal", "method": {"name": "r²SCAN", "program": "dft", "known_error": "In our tests on 21 metals, its reflectance near 633 nm missed the measured one by 4 percentage points in the median, but by 19 to 28 in copper, TiN and AuAl₂, and in an earlier test by 38 in VN."}, "notes": ["The spectrum is that of independent particles, without local fields or spin–orbit coupling. The free electrons' damping isn't calculated, but taken as 0.1 eV. The transitions between bands are smeared by 0.1 eV, and their lifetimes, which would smooth peaks and dips, are left out.", "A reflectance is a flat surface's at normal incidence, and the colour is that of its mirror reflection in daylight. They and ε are means over polarisations. The film is free-standing and has that mean ε, and the sunlight is AM1.5G. The sphere is far smaller than the wavelength, and a value for a range is a mean over photon energy.", "The lowest plasmon is taken as the first energy at which ε₁ rises through zero with an ε₂ under 2, or under 5 if that zero is sharp."], "structure": {"cell": {"a": 3.937, "c": 11.825}, "sites": [["Mg", "2g", 0, 0, 0.3345], ["Pd", "1c", 0.5, 0.5, 0], ["Pd", "2e", 0, 0.5, 0.5], ["Pd", "2h", 0.5, 0.5, 0.3352], ["Pd", "4i", 0, 0.5, 0.17], ["Au", "1a", 0, 0, 0]], "relaxed_in": "r²SCAN", "starting_structure": "a calculated one from the Alexandria database"}, "values": {"unscreened_plasma_energy_of_free_electrons_eV": 4.84, "least_unscreened_plasma_energy_over_polarisations_eV": 4.69, "polarisation_of_plasmon_and_onset": "none, as they are those of the mean ε", "lowest_plasmon_eV": null, "interband_onset_eV": null, "reflectance_percent": {"450 nm": 60, "550 nm": 62, "633 nm": 64, "650 nm": 66}, "permittivity_at_633_nm": {"ε1": -9.6, "ε2": 16}, "interband_ε2": {"0.5 eV": 132, "0.75 eV": 61, "1 eV": 34, "1.25 eV": 26, "1.5 eV": 21, "2 eV": 16, "3 eV": 9.6, "5 eV": 4.6}, "plasmonic_quality_−ε1/ε2_at_633_nm": 0.6, "colour_CIELAB": {"L*": 83, "a*": 1, "b*": 2, "C*": 2}, "sunlight_absorbed_by_an_opaque_piece_percent": 30, "daylight_through_a_10_nm_film_percent": 27, "width_of_hyperbolic_range_eV": 0.0, "absorption_of_a_small_sphere_in_water_um2_per_um3": {"400 to 700 nm": 19, "700 to 1350 nm": 4.2}, "mean_interband_ε2_from_800_to_2500_nm": 47}, "ground_state": {"method": "r²SCAN", "program": "dft", "energy_above_hull_meV_per_atom": 17, "magnetic_order": "none"}, "notes_on_the_results": {"notes": ["The free electrons' plasma energy is 4.84 eV (4.9 across c and 4.7 along c). The mean ε₁ first rises through zero at 7.20 eV, but with an ε₂ of 2.4 that is too damped to count as a plasmon. With such a loss a zero counts only if its width is under a fifth of its energy, and this one's width is 5.10 eV. The mean ε has no plasmon up to 24 eV.", "The mean ε₂ of the transitions between bands is already over 1 at 0.3 eV, the lowest energy that is looked at, so no onset is given.", "The absorption of a small sphere of it in water has no strong, clear peak between 0.5 and 5 eV, but rises to 109 μm² per μm³ by 5 eV. The sphere's plasmon needs ε₁ near −3.5 and a small ε₂.", "From 7.16 eV to 7.29 eV, ε₁ is negative for one polarisation and positive for another. But to count as hyperbolic it has to be larger in size than ε₂ in both, and no such range is 0.05 eV wide. Within that stretch it comes nearest at 7.22 eV, where ε is 0.08 + 2.4i across c and −0.08 + 2.4i along c."]}, "run_times": {"this_property": ["r²SCAN single point with independent-particle optics (12 atoms, 324 k-points, 162-point k-mesh for the optics, 203 bands, k·p interpolation between the k-points): 3.3 min on 4 vCPUs (AMD EPYC)."]}}